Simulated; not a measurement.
{"formula": "Zr3IrAu2Al3", "space_group": "P-62m", "property": "electric field gradients and quadrupole couplings", "method": {"name": "r²SCAN", "program": "dft", "known_error": "These runs use's own PAW data, which differ from the ground state's."}, "notes": ["The gradients are for atoms at rest. Vzz is the tensor's principal value of largest size. A coupling is the size of eQVzz/h, for the isotope's tabulated quadrupole moment Q (Stone, IAEA, INDC(NDS)-0833, 2021).", "Spin–orbit coupling is left out, which can move the gradients at and beside Ir and Au. In our tests it moved some heavy elements' by next to nothing, and Bi's in Bi₂Se₃ by over half."], "caution": "Some of these results are doubtful; see the notes after them.", "structure": {"cell": {"a": 6.762, "c": 4.124}, "sites": [["Zr", "3f", 0.4072, 0, 0], ["Ir", "1a", 0, 0, 0], ["Au", "2d", "1/3", "2/3", 0.5], ["Al", "3g", 0.7601, 0, 0.5]], "relaxed_in": "r²SCAN", "starting_structure": "a calculated one from the Open Quantum Materials Database"}, "values": {"sites": {"Zr": {"Vzz_1e21_V_per_m2": -4.6, "asymmetry": 0.53, "isotope": "91Zr", "quadrupole_coupling_size_MHz": 19.6, "highest_NQR_line_MHz": 5.6}, "Ir": {"Vzz_1e21_V_per_m2": -13.3, "asymmetry": 0.0, "isotope": "191Ir", "quadrupole_coupling_size_MHz": 263, "highest_NQR_line_MHz": 131}, "Au": {"Vzz_1e21_V_per_m2": -8.73, "asymmetry": 0.0, "Vzz_axis": "along c", "isotope": "197Au", "quadrupole_coupling_size_MHz": 116, "highest_NQR_line_MHz": 57.8}, "Al": {"Vzz_1e21_V_per_m2": -1.36, "asymmetry": 0.18, "isotope": "27Al", "quadrupole_coupling_size_MHz": 4.81, "highest_NQR_line_MHz": 1.43}}}, "ground_state": {"method": "r²SCAN", "program": "dft", "energy_above_hull_meV_per_atom": 0, "magnetic_order": "none"}, "notes_on_the_results": {"notes": ["By Löwdin's projections in the DFT code, Au's d orbitals hold 9.45 electrons, and dxy + dx²−y² − (dxz + dyz)/2 − dz² is +0.01, with z along the axis of Vzz. These counts move charge from anions to cations, so they compare only between sites with like neighbours, and to about 0.03 electron. A positive imbalance makes Vzz more positive, but uneven p orbitals, which aren't counted, often outweigh it.", "The gradient at Au is less sure than the known error says. Those of linear gold(I) were 11 to 38% too small, and those of square-planar gold(III) up to 1.9 mm/s off, most of all where the measured one is near zero.", "The gradient at Ir is less sure than the known error says.", "At Zr, Ir and Al, a coarser mesh of k-points may change the gradient by up to a quarter, or by 0.04 × 10²¹ V/m² where it is small."]}, "run_times": {"this_property": ["r²SCAN single point with electric field gradients (9 atoms, 2,880 k-points): 3.4 min on 4 vCPUs (Intel Xeon).", "r²SCAN single point with electric field gradients on a coarser k-mesh as a check (9 atoms, 1,600 k-points): 68 s on 4 vCPUs (Intel Xeon).", "r²SCAN single point (9 atoms, 768 k-points): 24 s on 4 vCPUs (AMD EPYC).", "Together these used 20 vCPU-minutes."]}}